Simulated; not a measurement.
{"formula": "TaV4W5", "space_group": "P4/mmm", "property": "electric field gradients and quadrupole couplings", "method": {"name": "r²SCAN", "program": "dft", "known_error": "In our tests on 74 crystals, 83 quadrupole couplings of various elements lay typically 10% from the measured ones, and within 25% four times in five, though small ones can be far off."}, "notes": ["Spin–orbit coupling is left out, which can move the gradients at and beside Ta and W. In our tests it moved some heavy elements' by next to nothing, and Bi's in Bi₂Se₃ by over half."], "caution": "Some of these results are doubtful; see the notes after them.", "structure": {"cell": {"a": 3.101, "c": 15.51}, "sites": [["Ta", "1a", 0, 0, 0], ["V", "2g", 0, 0, 0.2053], ["V", "2g", 0, 0, 0.4021], ["W", "1d", 0.5, 0.5, 0.5], ["W", "2h", 0.5, 0.5, 0.1087], ["W", "2h", 0.5, 0.5, 0.3045]], "relaxed_in": "r²SCAN", "starting_structure": "a calculated one from the Alexandria database"}, "values": {"sites": null}, "ground_state": {"method": "r²SCAN", "program": "dft", "energy_above_hull_meV_per_atom": 54, "magnetic_order": "none"}, "notes_on_the_results": {"notes": ["The gradients are for atoms at rest. Vzz is the tensor's principal value of largest size, in 10²¹ V/m², and η its asymmetry. C_Q is the size of eQVzz/h, for ⁵¹V, which has spin 7/2 and Q = −52 mb (Stone, IAEA, INDC(NDS)-0833, 2021). A site's number counts its element's sites in the structure's order. None is given as a value, since a gradient at V didn't settle.", "The gradient at V1 didn't settle, since its Vzz of about −0.19 changes by 0.07 on a coarser mesh of k-points.", "The gradient at V2 didn't settle, since its Vzz of about −0.07 changes by 0.06 on a coarser mesh of k-points.", "Vzz at other sites: Ta +1.57, W1 −2.29, W2 +5.61, W3 −2.64.", "At another element's site that isn't called unsure, a coarser mesh of k-points may change the gradient by up to a quarter, or by 0.04 × 10²¹ V/m² where it is small."]}, "run_times": {"this_property": ["r²SCAN single point with electric field gradients (10 atoms, 2,646 k-points): 22 s on 16 vCPUs (AMD EPYC).", "r²SCAN single point with electric field gradients (10 atoms, 1,200 k-points): 29 s on 4 vCPUs (AMD EPYC).", "Together these used 7.8 vCPU-minutes."]}}